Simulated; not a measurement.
{"material": "Hf0.5Zr0.5O2 with Ga on 6.25% of the cation sites and compensating vacancies on 1.56% of the O sites, as a (001) film at +2% biaxial strain", "series": ["Hf0.5Zr0.5O2 with 2 X on cation sites and 1 anion vacancy, in a cell of 32 formula units, as a (001) film at +2% strain: the element X changes", "Hf0.5Zr0.5O2 with 2 Ga on cation sites and 1 anion vacancy, in a cell of 32 formula units, as a (001) film: the strain changes", "Fluorite oxides with 2 Ga on cation sites and 1 anion vacancy, in a cell of 32 formula units, as a (001) film at +2% strain: the host changes", "Hf0.5Zr0.5O2 with 2n Ga on cation sites and n anion vacancies, in a cell of 32 formula units, as a (001) film at +2% strain: the number n changes"], "method": "Plane-wave PAW DFT in our DFT code, with static nuclei, in a neutral periodic cell of 32 formula units, Hf15Zr15Ga2O63. Structures were searched with the learned potential PET-MAD, which also proposed the steps, and relaxed on r²SCAN+rVV10's forces at the k-point (¼, ¼, ¼). Values in r²SCAN, PBEsol and LDA are each relaxed again in that functional, on its own lattice, and HSE06's are single points on the r²SCAN+rVV10 structures. Energies, gaps and charges are taken on four k-points that include Γ, after a search for lower electronic states, which also tries spin in the main method, and in the others if the gap is narrow. A gap is between the last filled and the first empty level there, a defect's included. The smooth cutoff is centred at 570 eV, or 510 eV in HSE06. The film is a bulk cell with no surfaces, whose plane is held at this strain from the same composition's stress-free polar phase (positive is tensile). It can stretch and shear out of that plane. The polar phase's long axis is a, its polar and spacer layers alternate along b, and its polar axis is c. Space groups are those of the pure oxides. The starting state was tested for a plateau by relaxing its atoms further, towards 0.001 eV/Å, and then its cell if they moved, and any fall of over 0.5 meV per formula unit was kept. The reversed states and any minimum on a route weren't tested so. The cations are in one fixed quasi-random arrangement. Coordinations are Hoppe's effective ones, with their weighted bond lengths. The dopants' and vacancies' sites aren't searched again in the reversed state, so it can differ in energy. Uniform reversal is a climbing elastic band on which the rows of anions along c are held in step, as is the ions' net shift along a and b. The atoms are otherwise free. A barrier is its top over the starting state. That top wasn't tested for a second unstable direction, so a lower way may lie beside it. The polarisation is half the charge that a reversal moves along c, by Berry phases. Those phases, and the images' and the reversed state's energies, are at (¼, ¼, ¼). The steepest slope is the field along c at which the band's own path would run downhill throughout. Nothing is relaxed in a field, so it only estimates the intrinsic coercive field. Real films switch by nuclei and moving walls, at lower fields. The free path holds no atoms, and its barrier depends on the cell's size. It was searched with PET-MAD, on which its way between the saddles rests. The other methods have only the saddle that is highest in the main one.", "known_errors": ["The checks against measurements give mean differences, for r²SCAN+rVV10 unless another method is named. Our marks were set beforehand. A value's is in brackets, and changes between compositions or stresses have to be within 50% of their size, with 80% going the right way.", "The polarisation by the tetragonal route, against spontaneous ones inferred from Y-doped HfO2 films: 12% off on 3 values (mark 20%). This met our marks.", "That polarisation, against √3 times the remanent one of (111) HfO2 films with Ce, Y or Zr: 2.1 times as large on 5 values (mark 20%); the changes are 46% off; 2 of 2 go the right way. This missed our marks. A remanent value counts only the part of a film that is polar and switches.", "The steepest slope of a uniform reversal's energy against its polarisation, on the route where it's least, against the coercive fields along c of (111) HfO2 films with Ce, Y or Zr: 7.7 times as large on 5 values (mark 50%). This missed our marks. Films switch by nuclei and moving walls.", "Barriers have no measured values. Other dopants weren't checked, nor the effects of vacancies or strain.", "VASP's r²SCAN+rVV10 differs by 4% on 22 barriers (of 74 meV per formula unit on average).", "In undoped crystals, on 24 barriers (of 106 meV per formula unit on average), the differences from the RPA are 5% for r²SCAN+rVV10, 7% for r²SCAN, 5% for PBEsol, 9% for LDA and 12% for HSE06.", "The free path is searched twice, the second time harder, and the lower sound one is kept. ", "Our DFT code warns that the Berry phases' mesh is coarse, but 2×2×4 k-points changed 15 polarisations by 0.3% at most.", "Another quasi-random arrangement of the dopants changed 48 uniform barriers by 11% on average, and 37 meV per formula unit at most."], "doubts": ["Some of these results are doubtful; see the notes after them."], "starting_state": {"r²SCAN+rVV10": {"a_b_c_A": [5.348, 5.127, 5.004], "angles_deg": [90.1, 90.0, 90.0], "volume_per_cation_site_A3": 34.31, "by_element": {"Ga": {"coordination": 4.6, "bond_A": 1.951, "bader_charge_e": 1.99}, "Hf": {"coordination": 6.4, "bond_A": 2.134, "bader_charge_e": 2.73}, "Zr": {"coordination": 6.4, "bond_A": 2.144, "bader_charge_e": 2.69}, "O": {"coordination": 3.2, "bond_A": 2.128, "bader_charge_e": -1.35}}, "mean_anion_shifts_from_fluorite_A": {"tetragonal_along_a": 0.382, "polar_along_c": 0.223, "antipolar_along_c": 0.24}, "mean_stress_in_the_plane_GPa": 7.5}, "gap_eV": {"r²SCAN+rVV10": 3.89, "HSE06": 5.02}}, "uniform_reversal": {"by the tetragonal structure": {"motion": "The threefold oxygens go back through their fluorite sites, and the same layers end polar.", "barrier_meV_per_formula_unit": {"r²SCAN+rVV10": 32.2, "PBEsol": 29.9, "LDA": 38.5, "HSE06": 25.5}, "polarisation_uC_per_cm2": {"r²SCAN+rVV10": 36.6, "PBEsol": 38.0, "LDA": 41.8}, "reversed_state's_energy_meV_per_formula_unit": {"r²SCAN+rVV10": 28.9, "PBEsol": 26.6, "LDA": 30.8}, "no_field": "In r²SCAN+rVV10, PBEsol and LDA the band takes another way, or is too irregular for one.", "r²SCAN+rVV10": {"tetragonal_minimum": "a distorted one, in which only 30% of the Hf and Zr that could have eight bonds keep them", "note": "A structure on the way lies below both polar states, so they're only metastable against it.", "anions'_mean_travel_against_the_cations_A": 0.425, "effective_charge_of_an_anion_over_that_travel_e": -1.87, "images": {"charge_switched_uC_per_cm2": [0.0, 7.0, 16.4, 22.1, 28.4, 33.9, 40.1, 40.2, 40.1, 40.1, 41.1, 40.5, 40.0, 40.1, 39.4, 42.5, 46.2, 52.1, 58.8, 64.8, 73.2], "energy_meV_per_formula_unit": [0.0, 5.5, 12.5, 8.9, -4.3, -26.6, -19.7, 5.7, 14.3, 15.0, 13.7, 14.8, 8.1, -7.2, -20.7, -13.5, 3.0, 19.9, 29.8, 32.5, 28.9], "largest_force_left_eV_per_A": 0.04}}, "top": {"r²SCAN+rVV10": {"a_b_c_A": [5.348, 5.127, 5.031], "angles_deg": [90.2, 88.0, 90.0], "volume_per_cation_site_A3": 34.47, "by_element": {"Ga": {"coordination": 4.7, "bond_A": 1.963, "bader_charge_e": 2.0}, "Hf": {"coordination": 6.1, "bond_A": 2.116, "bader_charge_e": 2.73}, "Zr": {"coordination": 6.0, "bond_A": 2.124, "bader_charge_e": 2.68}, "O": {"coordination": 3.0, "bond_A": 2.112, "bader_charge_e": -1.35}}, "mean_anion_shifts_from_fluorite_A": {"tetragonal_along_a": 0.383, "polar_along_c": -0.153, "antipolar_along_c": -0.198}, "mean_stress_in_the_plane_GPa": 5.3}, "gap_eV": {"r²SCAN+rVV10": 3.92, "HSE06": 5.05}}}, "with the layers changing roles": {"motion": "The spacer layers turn polar as the polar ones turn into spacers. Halfway is the Pbcn structure, or the tetragonal one where the antipolar shift vanishes.", "no_band_to_a_reversed_state": "In r²SCAN+rVV10 the reversed state distorted past our own limits for counting it as that phase, or changed its variant. It ended 0.30 Å rms from the pure polar phase, with 5 atoms over 0.7 Å from its sites, and 39% of the way to the monoclinic phase."}, "across the cation planes": {"motion": "The threefold oxygens go on through a plane of cations, by the Pbcm structure. That moves charge the opposite way to the other two routes.", "barrier_meV_per_formula_unit": {"r²SCAN+rVV10": 162.1, "r²SCAN": 183.3, "PBEsol": 159.8, "LDA": 146.3, "HSE06": 199.6}, "polarisation_uC_per_cm2": {"r²SCAN+rVV10": 74.3, "r²SCAN": 76.8, "PBEsol": 73.4, "LDA": 71.7}, "steepest_slope_as_a_field_there_and_back_MV_per_cm": {"r²SCAN+rVV10": [17.2, 15.7], "r²SCAN": [18.5, 16.8], "PBEsol": [17.3, 15.8], "LDA": [17.1, 15.8]}, "reversed_state's_energy_meV_per_formula_unit": {"r²SCAN+rVV10": 5.9, "r²SCAN": 5.3, "PBEsol": 5.1, "LDA": 5.6}, "r²SCAN+rVV10": {"anions'_mean_travel_against_the_cations_A": 0.783, "effective_charge_of_an_anion_over_that_travel_e": -2.07, "images": {"charge_switched_uC_per_cm2": [0.0, 8.0, 18.5, 34.0, 53.2, 75.3, 96.0, 114.6, 129.8, 140.8, 148.6], "energy_meV_per_formula_unit": [0.0, 9.2, 42.5, 96.0, 141.4, 162.0, 142.0, 96.9, 47.7, 14.9, 5.9], "largest_force_left_eV_per_A": 0.04}}, "top": {"r²SCAN+rVV10": {"a_b_c_A": [5.348, 5.127, 4.853], "volume_per_cation_site_A3": 33.27, "by_element": {"Ga": {"coordination": 5.1, "bond_A": 2.006, "bader_charge_e": 1.97}, "Hf": {"coordination": 6.5, "bond_A": 2.15, "bader_charge_e": 2.72}, "Zr": {"coordination": 6.4, "bond_A": 2.157, "bader_charge_e": 2.67}, "O": {"coordination": 3.2, "bond_A": 2.133, "bader_charge_e": -1.35}}, "mean_anion_shifts_from_fluorite_A": {"tetragonal_along_a": 0.369, "polar_along_c": 0.6, "antipolar_along_c": 0.6}, "mean_stress_in_the_plane_GPa": 10.6}, "gap_eV": {"r²SCAN+rVV10": 3.52, "HSE06": 4.67}}}}, "easiest_uniform_route": {"r²SCAN+rVV10": "by the tetragonal structure", "PBEsol": "by the tetragonal structure", "LDA": "by the tetragonal structure", "HSE06": "by the tetragonal structure"}, "lowest_free_path_found": {"search": "PET-MAD relaxed 8 paths, towards 2 reversed states. The one that was kept, by its r²SCAN+rVV10 top, began as the route by the tetragonal structure, taken as a moving front. It has 2 high summits in PET-MAD, of which r²SCAN+rVV10 refined 1.", "barrier_meV_per_formula_unit": null}, "changes": {"from": "Hf0.5Zr0.5O2 with Ga on 6.25% of the cation sites and compensating vacancies on 1.56% of the O sites, as a (001) film at 0% biaxial strain", "the barrier to uniform reversal by the tetragonal structure, in meV per formula unit": {"r²SCAN+rVV10": -13.2, "PBEsol": -13.0, "LDA": -6.8, "HSE06": -15.5, "methods_agree_on_the_sign": "yes among these, but there is no value in r²SCAN"}, "the barrier to uniform reversal across the cation planes, in meV per formula unit": {"r²SCAN+rVV10": 18.4, "r²SCAN": 25.1, "PBEsol": 15.8, "LDA": 7.2, "HSE06": 25.5, "methods_agree_on_the_sign": "yes"}, "the polarisation that reverses by the tetragonal structure, in μC/cm²": {"r²SCAN+rVV10": -8.4, "PBEsol": -8.0, "LDA": -6.3, "methods_agree_on_the_sign": "yes among these, but there is no value in r²SCAN"}, "the polarisation that reverses across the cation planes, in μC/cm²": {"r²SCAN+rVV10": 3.2, "r²SCAN": 4.3, "PBEsol": 3.0, "LDA": 1.3, "methods_agree_on_the_sign": "yes"}}, "r²SCAN+rVV10_structure_at_the_top_by_the_tetragonal_structure": {"cell_A": [[10.697, 0.0, 0.0], [0.0, 10.255, 0.0], [0.349, -0.032, 10.056]], "fractional_positions": {"Ga": "0.9906 0.9888 0.0204; 0.2721 0.5012 0.2783", "Hf": "0.9934 0.9983 0.5228; 0.0179 0.2352 0.7808; 0.9831 0.4953 0.5120; 0.0064 0.7447 0.2718; 0.2306 0.2670 0.5113; 0.2299 0.7446 0.5223; 0.5149 0.2415 0.2807; 0.5174 0.2428 0.7804; 0.4870 0.5032 0.0282; 0.4812 0.5007 0.5253; 0.5135 0.7414 0.2789; 0.7704 0.0104 0.7790; 0.7351 0.2432 0.0214; 0.7351 0.2446 0.5207; 0.7335 0.7482 0.0225", "Zr": "0.0103 0.2374 0.2670; 0.9862 0.4986 0.0179; 0.9958 0.7356 0.7708; 0.2647 0.0131 0.2831; 0.2721 0.0239 0.7658; 0.2437 0.2541 0.0287; 0.2614 0.5110 0.7797; 0.2452 0.7341 0.0521; 0.4853 0.0004 0.0244; 0.4905 0.9974 0.5228; 0.5096 0.7403 0.7791; 0.7674 0.0029 0.2738; 0.7592 0.5041 0.2726; 0.7598 0.5041 0.7731; 0.7354 0.7449 0.5257", "O": "0.1647 0.1354 0.1670; 0.1048 0.1243 0.4081; 0.1587 0.1346 0.6545; 0.1113 0.0905 0.9059; 0.0709 0.3479 0.1026; 0.1615 0.3803 0.3652; 0.0680 0.3526 0.6116; 0.1701 0.3520 0.8626; 0.1556 0.6151 0.1813; 0.0808 0.6451 0.4259; 0.1449 0.6209 0.6625; 0.1075 0.6380 0.9128; 0.0804 0.8503 0.1015; 0.1643 0.8657 0.3712; 0.0837 0.8662 0.6391; 0.4062 0.1353 0.1532; 0.3573 0.1405 0.4078; 0.4091 0.1267 0.6591; 0.3636 0.1433 0.9018; 0.3221 0.4093 0.1177; 0.4162 0.3908 0.3677; 0.3215 0.4010 0.6169; 0.4229 0.3978 0.8665; 0.4015 0.6441 0.1495; 0.3435 0.6284 0.4001; 0.3939 0.6362 0.6524; 0.3551 0.6362 0.9062; 0.3231 0.9024 0.1170; 0.4208 0.8952 0.3623; 0.3229 0.8993 0.6102; 0.4017 0.8919 0.8664; 0.6545 0.1142 0.1521; 0.6076 0.1114 0.4016; 0.6563 0.1138 0.6528; 0.6100 0.1093 0.9012; 0.5729 0.3509 0.1146; 0.6691 0.3489 0.3622; 0.5698 0.3479 0.6121; 0.6714 0.3494 0.8628; 0.6460 0.6139 0.1491; 0.5983 0.6092 0.4007; 0.6420 0.6114 0.6506; 0.6038 0.6111 0.9007; 0.5731 0.8501 0.1124; 0.6684 0.8510 0.3653; 0.5730 0.8479 0.6149; 0.6689 0.8544 0.8626; 0.9143 0.1100 0.1447; 0.8572 0.1380 0.3970; 0.9074 0.1270 0.6510; 0.8583 0.1494 0.8939; 0.8252 0.3903 0.1082; 0.9174 0.3960 0.3546; 0.8189 0.3974 0.6054; 0.9262 0.4034 0.8513; 0.9010 0.6251 0.1512; 0.8454 0.6339 0.3965; 0.8916 0.6298 0.6467; 0.8516 0.6360 0.8993; 0.8272 0.8783 0.1248; 0.9191 0.8948 0.3713; 0.8307 0.8897 0.6217; 0.9252 0.8978 0.8718"}}, "notes_on_the_results": {"doubts": ["In r²SCAN, the reversed state of the route by the tetragonal structure relaxed to a structure nearer to the monoclinic phase. It ended 0.13 Å rms from the pure monoclinic phase, with 0 atoms over 0.7 Å from its sites, and 16% of the way to the Pbcn phase.", "In r²SCAN no saddle was found near the free path's top, so it has no value there.", "The structure found as the free path's top lies no higher than an end of its path in r²SCAN+rVV10 (27.9 meV per formula unit) and HSE06 (24.9 meV per formula unit), so no barrier is given."]}, "run_times": ["tighter r²SCAN+rVV10 relaxations of the phases in our DFT code, 5 runs (95 atoms): 93 to 166 s each on 8 vCPUs (Intel Xeon).", "one route's r²SCAN+rVV10 relaxations and elastic bands in our DFT code, with starts and steps from PET-MAD, 4 runs (95 atoms): 291 to 5,716 s each on 8 vCPUs (AMD EPYC, Intel Xeon).", "a search for paths with PET-MAD, and its r²SCAN+rVV10 saddles in our DFT code, 2 runs (95 atoms): 1,308 to 2,090 s each on 16 vCPUs (AMD EPYC, Intel Xeon).", "r²SCAN+rVV10 single points in our DFT code, with a search for lower electronic states and Bader charges (95 atoms): 2,412 s on 8 vCPUs (Intel Xeon).", "the phases, bands and saddle relaxed again in r²SCAN, in our DFT code, with steps from PET-MAD (95 atoms): 4,232 s on 8 vCPUs (Intel Xeon).", "tighter r²SCAN relaxations of the phases in our DFT code (95 atoms): 590 s on 8 vCPUs (Intel Xeon).", "r²SCAN single points in our DFT code, with a search for lower electronic states (95 atoms): 1,644 s on 8 vCPUs (Intel Xeon).", "the phases, bands and saddle relaxed again in PBEsol, in our DFT code, with steps from PET-MAD (95 atoms): 4,876 s on 8 vCPUs (Intel Xeon).", "tighter PBEsol relaxations of the phases in our DFT code (95 atoms): 458 s on 8 vCPUs (Intel Xeon).", "PBEsol single points in our DFT code, with a search for lower electronic states (95 atoms): 393 s on 8 vCPUs (Intel Xeon).", "the phases, bands and saddle relaxed again in LDA, in our DFT code, with steps from PET-MAD (95 atoms): 3,662 s on 8 vCPUs (Intel Xeon).", "tighter LDA relaxations of the phases in our DFT code (95 atoms): 184 s on 8 vCPUs (Intel Xeon).", "LDA single points in our DFT code, with a search for lower electronic states (95 atoms): 475 s on 8 vCPUs (Intel Xeon).", "HSE06 single points in our DFT code, with a search for lower electronic states, 2 runs (95 atoms): 14 to 59 s each on one H100.", "r²SCAN+rVV10 single points in our DFT code, with a search for lower electronic states and Berry phases (95 atoms): 3,457 s on 8 vCPUs (Intel Xeon).", "r²SCAN single points in our DFT code, with a search for lower electronic states and Berry phases (95 atoms): 1,447 s on 8 vCPUs (Intel Xeon).", "PBEsol single points in our DFT code, with a search for lower electronic states and Berry phases (95 atoms): 1,432 s on 8 vCPUs (Intel Xeon).", "LDA single points in our DFT code, with a search for lower electronic states and Berry phases (95 atoms): 779 s on 8 vCPUs (Intel Xeon)."]}